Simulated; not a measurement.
{"formula": "CsTiVF6", "space_group": "Imma", "property": "magnetic ordering temperature, exchange couplings and magnons", "method": {"name": "r²SCAN+U (U = 1.4 eV on Ti and 1 eV on V) fit to collinear orders' energies, with a classical Monte Carlo", "program": "The DFT code and UppASD 6.0.2", "known_error": "On oxides and fluorides with a U it was mostly too low, and came within a quarter of the measured ordering temperature for 7 of 9 in our first test but only 1 of 11 in a second, where it gave 0.1 to 2 times the measured one, and it was far too high for a ferromagnetic iodide."}, "notes": ["The couplings are from the energies of collinear orders, with the relaxed crystal held. 14 runs were made, in cells of up to 36 atoms. The k-meshes have 32 to 64 points.", "The Curie–Weiss temperature is much rougher than an ordering temperature, and can have the wrong sign where couplings compete.", "A coupling's neighbours are the number of such pairs that an atom of its first site has, on average.", "With a U the couplings and magnons may still be too strong. Classical spins order too low, which can hide that in the temperature.", "The remaining notes are on the crystal's structure and ground state.", "In our tests on five chlorides and bromides, the gap in r²SCAN with a U was up to 1.5 eV too narrow. We have tested no fluoride, whose gap may be several eV too narrow.", "r²SCAN+U can choose the wrong magnetic order, or give one to a crystal that really has none."], "structure": {"cell": {"a": 7.531, "b": 7.512, "c": 10.497}, "sites": [["Cs", "4e", 0, 0.25, 0.6194], ["Ti", "4a", 0, 0, 0], ["V", "4c", 0.25, 0.25, 0.25], ["F", "4e", 0, 0.25, 0.3281], ["F", "4e", 0, 0.25, 0.9304], ["F", "16j", 0.1906, 0.0474, 0.1223]], "relaxed_in": "r²SCAN+U (U = 1.4 eV on Ti and 1 eV on V)", "starting_structure": "a calculated one from the Alexandria database"}, "values": {"curie_temperature_K": 38, "mean_field_temperature_K": 58, "curie_weiss_temperature_K": 39, "model_keeps_the_order": true, "magnon_bandwidth_meV": 33, "spin_wave_stiffness_meV_Å2": 35, "exchange_stiffness_pJ_per_m": 0.38, "mean_spins_with_what_they_induce_μB": {"Ti": 1.0, "V": 3.0}, "chief_couplings": [{"pair": "Ti–V", "distance_Å": 3.74, "neighbours": 4, "J_meV": 3.11}, {"pair": "Ti–V", "distance_Å": 6.49, "neighbours": 4, "J_meV": 0.03}, {"pair": "Ti–Ti", "distance_Å": 3.76, "neighbours": 2, "J_meV": 1.05}, {"pair": "Ti–Ti", "distance_Å": 6.46, "neighbours": 4, "J_meV": -0.03}, {"pair": "V–V", "distance_Å": 3.77, "neighbours": 2, "J_meV": 1.23}, {"pair": "V–V", "distance_Å": 6.45, "neighbours": 4, "J_meV": 0.05}]}, "ground_state": {"method": "r²SCAN+U", "program": "dft", "energy_above_hull_meV_per_atom": 0, "magnetic_order": "ferromagnetic"}, "notes_on_the_results": {"notes": ["They are fitted to E = −Σ J e·e over pairs of unit vectors, so a positive J favours parallel spins. There are 7 couplings, out to 6.5 Å, which take in those of longer bonds. Of the couplings, 1 is too small to tell from none, and taken as none. The fit misses the energies by 0.02 meV per spin, where those energies span 13 meV per spin.", "All of one atom's couplings add up to: Ti +14.5, V +15.2 meV.", "In the model this order is stable against every small turn, so no spiral, canting or other order lies lower.", "The magnons are from linear spin-wave theory without anisotropy. Their stiffness is the geometric mean of three principal values that run from 31 to 44 meV Å².", "With the same couplings, quantum spins that all had one S would have mean-field and Curie–Weiss temperatures (S + 1)/S times as large as these classical ones. But the model's moments differ in size, and if the real spins do too, no such factor holds."]}, "run_times": {"this_property": ["r²SCAN+U single point, 12 runs (spin-polarised): from 14 s (18 atoms, 4×4×4 k-mesh) to 49 s (36 atoms, 36 k-points) on 16 vCPUs, summing to 5.1 min.", "r²SCAN+U single point, 2 runs (18 atoms, 4×4×4 k-mesh, spin-polarised): 36 to 46 s each on 4 vCPUs (Intel Xeon).", "UppASD, classical Heisenberg Monte Carlo temperature scan with the model's ground state and spin waves (4 spins and 28 couplings per cell, supercells of some thousands of spins): 15 s on 16 vCPUs (Intel Xeon).", "Together these used 91 vCPU-minutes."]}}